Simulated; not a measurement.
{"formula": "LiDyGe", "space_group": "P-62m", "property": "electron–phonon coupling and superconductivity", "method": {"name": "An attempt at harmonic phonons and their coupling to the electrons by linear response in r²SCAN, without spin–orbit coupling, and then at the isotropic Eliashberg equations, with an assumed μ* of 0.13, the conventional value (arXiv:cond-mat/9604124), which we take at the phonons' root mean square energy", "program": "our DFT code"}, "notes": ["Our DFT code relaxed the crystal again in r²SCAN, where its volume is the same. Linear response gave its harmonic phonons and their coupling to the electrons, on a mesh that stands for a supercell 13 Å wide. The electrons' smearing of 0.4 eV, with which the phonons were calculated, can hide a weak charge-density wave. For the sums over the Fermi surface, the phonons and their coupling were interpolated onto a much denser mesh.", "The 4f moments of Dy, which would break the pairs and could remove any transition, are left out.", "The remaining notes are on the crystal's structure and ground state.", "Dy is calculated as trivalent, with its 4f electrons held in the core, so their moment and levels are left out. Its PAW file is pslibrary's, regenerated with an added f projector that was set by agreement with VASP."], "caution": "Some of these results are doubtful; see the notes after them.", "values": {"electron_phonon_coupling_lambda": null, "superconducting_temperature_without_4f_moments_K": null}, "structure": {"cell": {"a": 7.053, "c": 4.228}, "sites": [["Li", "3f", 0.2329, 0, 0], ["Dy", "3g", 0.5775, 0, 0.5], ["Ge", "1b", 0, 0, 0.5], ["Ge", "2c", "1/3", "2/3", 0]], "relaxed_in": "r²SCAN", "starting_structure": "a calculated one from the Materials Project"}, "ground_state": {"method": "r²SCAN", "program": "our DFT code", "energy_above_hull_meV_per_atom": 0, "magnetic_order_without_4f_moments": "none"}, "notes_on_the_results": {"notes": ["No value is given. It is a semimetal or a poor metal, with a plasma energy of 0.7 eV in r²SCAN, whose few carriers depend too much on the functional and the mesh.", "The run's numbers follow all the same. They may be far off.", "Coupling: λ = 0.05, with 0.03 states per eV per atom at r²SCAN's Fermi level. The phonons that couple have a logarithmic mean of 11.5 meV and a root mean square of 17.2 meV, so λ⟨ω²⟩ = 16 meV². That product goes inversely as the mass of the atoms that move, so it weighs light atoms most, and compares the strength of scattering only between crystals of like masses. The highest phonon is 50.6 meV.", "Phonons under 15.3 meV give half of λ. By wavevector, the 2% of the zone that couples most strongly gives half. The three lowest of the 27 branches give 22%. By the atoms that move, Li gives 0.00, Dy gives 0.03 and Ge gives 0.02.", "Transition: the isotropic Eliashberg equations give none down to 0.1 K with an assumed repulsion of μ* = 0.13, or even 0.10.", "The coupling makes the electrons 1 + λ = 1.05 times as heavy, and with that their heat capacity over the temperature is γ = 0.24 mJ/(mol K²) per formula unit. The bands alone give a plasma energy of E = 0.7 eV and a Fermi speed of v = 0.36 × 10⁶ m/s, in the mean over directions. With no isotropic transition, no gap, penetration depth or coherence length is given.", "With an eighth of the points on the mesh for the Fermi surface, λ comes out 3% lower. The density of states on the mesh for the Fermi surface is 4% below the converged one, so λ is probably about as much too low. The figure that is given for the states at the Fermi level is the converged one, and not the mesh's. The phonons' own mesh wasn't refined. At q = (0, 0, 0.5) and q = (0.5, 0, 0.5) in the reciprocal axes of the cell that is given, where a distortion would double the primitive cell, the phonons are merely interpolated, so an instability there could be missed.", "The remaining notes are on the crystal's structure and ground state.", "Learned potentials relaxed some other structures of this formula and put them higher, and DFT didn't calculate them, so one may still be lower.", "The ground state's bands, in r²SCAN, touch or overlap only slightly, and that functional can close a real gap."], "on_the_method": {"known_error": "In our tests on 39 superconductors it gave 0.3 to 5.5 times the measured transition temperature, and typically 1.3 times, on 20 its λ was typically 1.5 times the value inferred from experiment, and a few metals that hardly superconduct, or don't, got transitions of up to 12 K, but no crystal in those tests has 4f moments. Those runs had passed the checks that this one failed."}}, "run_times": {"this_property": ["Our DFT code, r²SCAN single point, 2 runs (9 atoms): 9 s (588 k-points) and 15 s (96 k-points) on 4 vCPUs.", "Our DFT code, r²SCAN relaxation (9 atoms, 243 k-points, 2 steps): 26 s on 4 vCPUs (Intel Xeon).", "Our DFT code, r²SCAN DFPT electron–phonon coupling with its ground state, Boltzmann resistivity and Eliashberg equations (9 atoms, 324 k-points, 12-point q-mesh, 6,144-point fine k- and q-mesh): 60 min on 60 vCPUs (Intel Xeon).", "Together these used 60 vCPU-hours."]}}